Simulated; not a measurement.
{"fragment": "CHCHCHCHCCH", "formula": "C6H5", "face": "W(110)", "about": "Part of a network of reactions for the thermal atomic layer deposition of W on itself. The slab was cut from the crystal at rev-vdW-DF2's lattice (a = 3.172 Å), and is 6.7 Å thick, with its lowest 50% of atoms held. In rev-vdW-DF2's tests of this slab with Cl, CO and an adatom, a finer k-mesh than the energies' moved an energy of adsorption by up to 0.04 eV (2.1%), a wider cell (where the site was the same) by 0.010 eV (0.5%), and more held layers by 0.02 eV (0.8%), where the percentages are of those energies' mean size.", "method": "Plane-wave PAW DFT. rev-vdW-DF2 made the structures and vibrations, from starts that learned potentials proposed, and r²SCAN+rVV10, optB88-vdW and RPBE are single points on those structures. optB88-vdW is close kin to rev-vdW-DF2, so their agreement shows little, and RPBE has no dispersion, so it binds large fragments too weakly. A star marks what is adsorbed. Each fragment is alone in its cell on a clean face, where a film that grows is crowded and rough. Energies are electronic, with no zero-point energy unless they say so. The slab is W64, with its lowest 32 atoms held, in a cell of 1.14 nm² by 22.5 Å, with a dipole correction. Its k-mesh is 3×3 for structures and 3×3 for energies, which are extrapolated from a Gaussian smearing of 0.2 eV. Each energy had a search for lower electronic states. rev-vdW-DF2's also tested for a magnet, and the other methods have spin only where it found one. Free molecules and solids were relaxed in rev-vdW-DF2 too, in cells and meshes of their own, and each method has one cutoff for them and the slab. Atoms count as bonded within 1.22 times the sum of their covalent radii plus 0.1 Å, and hollows of different stacking aren't told apart. Wavenumbers are with the slab held still, so by the reduced mass the stretch of a bond to one of its atoms is too low, by up to about half where that atom is much the lighter.", "search": "The learned potential PET-MAD relaxed 112 starts, which were made by docking it at random sites. It then tried 96 changes to the lowest. Another learned potential relaxed 144 more starts. DFT relaxed 5 of the proposed structures.", "known_errors": ["Against 9 binding energies of H, O and small molecules on Ru, Rh and Ir, derived from measurements, the mean absolute error was 0.33 eV (29% of the mean size) in rev-vdW-DF2, 0.49 (43%) in r²SCAN+rVV10, 0.33 (29%) in optB88-vdW and 0.29 (25%) in RPBE. In rev-vdW-DF2, all of them were too strong. RPBE's error is mostly that of NH₃ and two alkanes, which it binds too weakly or not at all. In rev-vdW-DF2, 7 differences between them of over 0.2 eV (0.61 on average) were 25% off, and 100% had the right sign. So rev-vdW-DF2 missed our pass mark (0.2 eV and 25%, with differences under 50% off and 85% right in sign). Trends between faces are barely tested. No measured case had a halogen, a precursor or a large ligand, or was on Mo or a compound.", "A random 75 early fragments were searched again, about three times as hard and from another seed. In rev-vdW-DF2 that found a state over 0.1 eV lower (3% of a mean formation energy) in 6 of them, by at most 0.8 eV. The larger ones among them had had about 50 to 65 starts on PET-MAD, where later ones have 112."], "first_starts_that_became_something_else_on_PET-MAD": {"cyclo[CCHCHCHCHCH]*": 4, "CHCHCHCCCH* + H*": 1, "CHCCHCHCHC* + H*": 1, "CHCHCHCHCC* + H*": 1, "others": 3}, "formation_energy_eV": {"reaction": "6 CH4(g) → CHCHCHCHCCH* + 9.5 H2(g)", "rev-vdW-DF2": 3.16, "r²SCAN+rVV10": 3.48, "optB88-vdW": 3.45, "RPBE": 5.33, "range": "2.17 eV, 56% of their mean size (0.32 eV without RPBE)", "signs": "agree"}, "in_rev-vdW-DF2": {"bonded": "C to 3 W (×3); C to 1 W (×2); C to 2 W; H to 1 W", "bonds_to_the_slab_Å": {"C1–W(s)": [2.2, 2.31, 2.36], "C3–W(s)": [2.14, 2.21, 2.43], "C4–W(s)": [2.22], "C6–W(s)": [2.48, 2.52], "C8–W(s)": [2.23], "C10–W(s)": [2.16, 2.3, 2.33], "H11–W(s)": [2.1]}, "own_bonds_Å": {"C1–C3": 1.43, "C3–C4": 1.44, "C4–C6": 1.47, "C6–C8": 1.46, "C8–C10": 1.46, "C10–H11": 1.15}, "bader_charge_e": -2.26, "bader_charges_e": {"C1": -0.63, "C3": -0.61, "C4": -0.14, "C6": -0.22, "C8": -0.17, "C10": -0.67}, "work_function_eV": {"clean": 5.02, "with_it": 4.44}, "d_band_centre_of_the_bonded_atoms_when_clean_eV": 0.0, "largest_move_of_a_slab_atom_Å": 0.1, "wavenumbers_cm-1": "172 234 279 298 305 358 441 447 453 472 498 568 632 715 732 777 778 865 913 943 1043 1073 1143 1162 1197 1285 1318 1362 2469 2799 2954 3046 3049", "poses_and_their_eV_above_it_on_the_structures_mesh": [["C to 3 W (×3); C to 1 W (×2); C to 2 W; H to 1 W", 0.0], ["C to 3 W (×4); C to 1 W (×2); H to 1 W", 0.06], ["C to 3 W (×3); C to 1 W (×2); H to 1 W", 0.15], ["C to 3 W (×3); C to 2 W (×2); C to 1 W; H to 1 W", 0.33]], "structure_Å": "C1 0.00 0.00 1.60; H2 0.38 -0.27 2.60; C3 -1.04 0.98 1.52; C4 -2.14 1.62 2.21; H5 -2.82 1.06 2.86; C6 -2.30 3.07 2.07; H7 -1.40 3.67 2.34; C8 -3.58 3.75 2.24; H9 -3.65 4.58 2.95; C10 -4.78 3.26 1.58; H11 -5.67 3.84 2.02; W(s) -1.45 -0.91 0.05; W(s) 1.30 -0.89 0.07; W(s) 0.42 1.72 0.05; W(s) -2.38 1.68 0.01; W(s) -3.31 4.27 0.09; W(s) -5.10 1.72 0.09; W(s) -6.09 4.34 0.03"}, "run_times": ["a search for a fragment's poses with the learned potential PET-MAD (75 atoms): 304 s on 16 vCPUs (AMD EPYC).", "relaxations with a learned potential, and not DFT (75 atoms): 19 s on one shared H100.", "rev-vdW-DF2 relaxation of a slab, 6 runs (64 to 75 atoms): 78 to 418 s each on 16 vCPUs (AMD EPYC, Intel Xeon).", "rev-vdW-DF2 single point on a slab, with a search for lower electronic states, 4 runs (64 to 75 atoms): 35 to 435 s each on 16 vCPUs (AMD EPYC, Intel Xeon).", "r²SCAN+rVV10 single point on a slab, with a search for lower electronic states, 2 runs (64 to 75 atoms): 196 to 476 s each on 16 vCPUs (Intel Xeon).", "optB88-vdW single point on a slab, with a search for lower electronic states, 2 runs (64 to 75 atoms): 49 to 75 s each on 16 vCPUs (AMD EPYC).", "RPBE single point on a slab, with a search for lower electronic states, 2 runs (64 to 75 atoms): 36 to 111 s each on 16 vCPUs (AMD EPYC, Intel Xeon).", "rev-vdW-DF2 force constants of an adsorbate by finite differences in the DFT code, 2 runs (75 atoms): 1,189 to 1,418 s each on 16 vCPUs (Intel Xeon)."]}